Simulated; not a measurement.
{"formula": "Mg3Mn4S8", "space_group": "C2/m", "property": "lattice thermal conductivity", "of": {"temperature_K": 300}, "method": {"name": "harmonic phonons by finite displacements in r²SCAN", "program": "Our DFT code for the forces and phonopy 4.13 for the interpolation, with our own scripts for the force constants and sums", "known_error": "In our tests of r²SCAN, 11 of 136 crystals with a measured structure had an imaginary mode, and in 7 crystals whose lowest mode was at 20i to 73i cm⁻¹, VASP's lay within 9 cm⁻¹ of it."}, "notes": ["The electrons are smeared by 0.15 eV, which weakens any anomaly that comes from the Fermi surface.", "The k-points can move a metal's low modes far: in our tests a denser mesh raised one by half in one metal, and made a large imaginary one real in another.", "Wavevectors q are in the reciprocal axes of the conventional cell.", "The remaining notes are on the crystal's structure and ground state.", "Without a U, r²SCAN can turn an insulating sulfide or selenide with moments into a metal, as r²SCAN did GaV₄S₈ in our tests, though most such metals had no gap in HSE06 either.", "r²SCAN can give a metal moments that are too large, or that the real one lacks, and can choose the wrong order."], "caution": "Some of these results are doubtful; see the notes after them.", "values": {"conductivity_W_per_m_K": null}, "structure": {"cell": {"a": 10.265, "b": 10.258, "c": 7.263, "beta": 134.92}, "sites": [["Mg", "2a", 0, 0, 0], ["Mg", "4e", 0.25, 0.25, 0], ["Mn", "2b", 0, 0.5, 0], ["Mn", "2d", 0, 0.5, 0.5], ["Mn", "4f", 0.25, 0.25, 0.5], ["S", "4g", 0, 0.2501, 0], ["S", "4h", 0, 0.2603, 0.5], ["S", "4i", 0.2609, 0, 0.4998], ["S", "4i", 0.2678, 0, 0.0342]], "relaxed_in": "r²SCAN", "starting_structure": "a calculated one from the Alexandria database"}, "ground_state": {"method": "r²SCAN", "program": "our DFT code", "energy_above_hull_meV_per_atom": 34, "magnetic_order": "ferrimagnetic", "kind_of_order_is_decided_in_this_method": false}, "notes_on_the_results": {"notes": ["No conductivity was calculated, since the Boltzmann equation needs every phonon to be real.", "The imaginary modes weren't calculated again with more k-points, although too few can make one where the bands are steep.", "There are imaginary modes at 2 of the 6 wavevectors that were calculated. The lowest calculated mode is 73i cm⁻¹ at q = (1, 0, 1/2). It has 77% of its kinetic energy on S and 23% on Mn. S moves furthest. So in r²SCAN the crystal would distort at 0 K, but that functional can invent such a mode in a magnetic metal. In our test it gave a stable ferromagnet (hcp Co) a mode of about 250i cm⁻¹ in two codes, where PBEsol has a real one at 266 cm⁻¹.", "The remaining notes are on the crystal's structure and ground state.", "The magnetic order is undecided, since the lowest states are too close to rank with confidence."]}, "run_times": {"this_property": ["Our DFT code, r²SCAN single point, 131 runs (spin-polarised): from 23 s (15 atoms, 192 k-points) to 2.7 min (30 atoms, 96 k-points) on 16 vCPUs (AMD EPYC), summing to 2.6 h.", "phonopy, phonon spectrum and thermal properties from given force constants (15 atoms): 3 s on 4 vCPUs (AMD EPYC).", "phonopy, phonon density of states from given force constants (15 atoms): 2 s on 4 vCPUs (AMD EPYC).", "Together these used 41 vCPU-hours."]}}